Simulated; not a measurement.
{"formula": "NaCo(SO4)F·2H2O", "space_group": "P2_1/m", "property": "orbital make-up of the electronic states", "method": {"name": "r²SCAN+U (U = 2.3 eV on Co), with Löwdin's projections of the states", "program": "our DFT code", "known_error": "In our tests on eleven compounds of Cr to Ni, VASP's U, which acts on other orbitals than our DFT code's, gave the d states 1 to 9 points more of the valence edge, in one made the lowest empty state another band's, and moved the d states' centre up by up to 0.4 eV and the anion's p down by up to 0.6 in the five where those were compared, while another choice of orbitals often changes a share by 10 to 60% of itself."}, "notes": ["Our DFT code projects the states on free atoms' orbitals, made orthogonal by Löwdin's method, and our own script averages over energy, so counts and shares are approximate.", "A shell's centre is the mean energy of the middle 80% of its filled states, over all its element's atoms, and its marks are the means around their 10% and 90% points. Its count includes its share of the bonds, so a formally empty shell has one too.", "What a shell has below the lowest energy that is counted, as in the 2s bands of N, O and F, is left out, so its count can be short.", "Energies are from the valence-band top, and states are counted down to −12 eV. A shell may have gaps between its marks, so its centre is a mean and needn't be a level. Weight in a distant band can pull a mark far out, and the centre too.", "The U lowers the filled states of the shell that it acts on and raises the empty ones, so these figures depend on its size.", "The shares of the highest filled and the lowest empty state are means over any states that are degenerate with them. Those within 0.3 eV can differ, since a flatter band nearby can outweigh that state.", "The rest of the states lies in shells that aren't named, such as most elements' outer s, or in no orbital, as between the atoms. Most metals' empty p shells aren't projected on, so their neighbours' counts and shares take in part of that weight.", "The remaining notes are on the crystal's structure and ground state.", "In our tests on oxides, the gap in r²SCAN with a U missed measured ones by 0.5 eV on average, and was about as often too wide as too narrow.", "r²SCAN+U can choose the wrong magnetic order, or give one to a crystal that really has none."], "caution": "The crystal's structure or ground state is in some doubt; see the notes after the results.", "structure": {"cell": {"a": 5.695, "b": 7.279, "c": 7.184, "beta": 113.67}, "sites": [["Na", "2e", 0.3763, 0.25, 0.805], ["Co", "2a", 0, 0, 0], ["H", "4f", 0.2974, 0.5904, 0.3777], ["H", "4f", 0.4244, 0.0715, 0.3065], ["S", "2e", 0.8522, 0.25, 0.3058], ["O", "2e", 0.1159, 0.25, 0.4557], ["O", "2e", 0.6688, 0.25, 0.4093], ["O", "4f", 0.2067, 0.5838, 0.8266], ["O", "4f", 0.3319, 0.5449, 0.2634], ["F", "2e", 0.1423, 0.25, 0.9887]], "relaxed_in": "r²SCAN+U (U = 2.3 eV on Co)", "starting_structure": "a measured one, of the deuterated compound, from the Crystallography Open Database"}, "values": {"filled_shells": {"Co 3d": {"electrons_per_atom": 7.2, "centre_eV": -2.04, "lower_mark_eV": -5.2, "upper_mark_eV": -0.1}, "H 1s": {"electrons_per_atom": 0.4, "centre_eV": -7.97, "lower_mark_eV": -9.2, "upper_mark_eV": -5.0}, "S 3p": {"electrons_per_atom": 1.2, "centre_eV": -6.64, "lower_mark_eV": -7.4, "upper_mark_eV": -4.2}, "O 2p": {"electrons_per_atom": 5.0, "centre_eV": -3.98, "lower_mark_eV": -8.0, "upper_mark_eV": -1.1}, "F 2p": {"electrons_per_atom": 5.8, "centre_eV": -3.72, "lower_mark_eV": -5.3, "upper_mark_eV": -1.8}}, "shares_within_0.3_eV_of_the_valence_band_top_percent": {"Co 3d": 82, "O 2p": 10, "F 2p": 7, "the rest": 1}, "shares_within_0.3_eV_of_the_conduction_band_bottom_percent": {"Co 3d": 96, "O 2p": 2, "F 2p": 1, "the rest": 1}, "shares_of_the_highest_filled_state_percent": {"Co 3d": 80, "O 2p": 10, "F 2p": 9}, "shares_of_the_lowest_empty_state_percent": {"Co 3d": 96, "O 2p": 2, "F 2p": 1, "the rest": 1}}, "ground_state": {"method": "r²SCAN+U", "program": "our DFT code", "energy_above_hull_meV_per_atom": 0, "magnetic_order": "antiferromagnetic"}, "notes_on_the_results": {"notes": ["The remaining notes are on the crystal's structure and ground state.", "The electrons with a U may settle in several states, and this is the lowest that a search found in this cell."]}, "run_times": {"this_property": ["Our DFT code, r²SCAN+U single point with density of states (56 atoms, 48 k-points, 384-point k-mesh for the density of states, spin-polarised): 3.1 min on 16 vCPUs (AMD EPYC)."]}}